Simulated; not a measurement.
{"material": "amorphous Si₀.₆Hf₀.₄O₂ on GaN", "family": "amorphous insulators on GaN and silicon carbide", "design": {"channel": "GaN", "host": "Si", "guest": "Hf", "share": 0.4, "nitrogen": 0}, "what": "one cell of amorphous Si₀.₆Hf₀.₄O₂", "formula": "Hf14O70Si21", "method": "Quenched from the melt with the learned potential PET-MAD, which also gave the vibrations, and relaxed with its cell in r²SCAN (our DFT code). The gap with vibrations is from one snapshot, so its difference from the gap at rest is noisy. A gap is at Γ. It passes over one filled level for every 20 anions, and up to as many empty ones that are spread over fewer than ten atoms. The optical permittivity is from r²SCAN in VASP.", "check_against_measurements": {"summary": "Barriers for holes were compared with 18 photoemission values from three groups, mostly of simple oxides on GaN. A change of insulator within one group's values was 0.63 eV off, against 1.03 eV for predicting no change, but among the metal oxides alone it was hardly better than predicting no change. Barriers for electrons failed the same check (1.6 eV off, no better than no change), and oxynitrides, the interface's own dipole and the other properties are unchecked.", "properties": {"barrier for holes": {"bar": "missed, with an error in a change of 0.63 eV, where 0.5 was allowed and predicting no change gives 1.03", "least_change_taken_as_resolved": "0.65 eV"}}, "failed": {"barrier for electrons": "an error in a change of 1.63 eV, against a bar of 0.50 and 1.60 for predicting no change"}}, "known_limit": "Against 12 measured cases on GaN and SiC, ten of this method's conduction edges were within about 0.8 eV, as often high as low. MgO's was about 3 eV too low, and that of an oxide of Al and Ti 1.5 eV too high. So a change in the barrier for electrons between insulators was no better than predicting none.", "caveats": ["By our own rule, a cell is partly crystallised if its cations' strongest Bragg peak is over half a perfect crystal's. Glassy ones have 0.15 to 0.4 of it, and some lie between.", "The hybrid's gaps of these glasses can miss those of real films by about 2 eV either way. Silica's is 9.9 eV against a measured 8.9 (Afanas'ev and Stesmans, 2000), and MgO's barriers on GaN are 2.3 eV for holes and 0.1 for electrons, against a measured 1.2 and 2.8 (Supardan and colleagues, 2019)."], "quench_ps": 13.8, "partly_crystallised": false, "density_g_cm3": 4.085, "optical_permittivity_zz": 2.503, "gap_ev": {"r2scan": 5.399, "hse06": 6.018, "dielectric_dependent_pbe0": 8.262, "dielectric_dependent_pbe0_with_vibrations": 7.915}, "cations": {"Hf": {"anions_around": 5.0, "median_bond_angstrom": 1.987}, "Si": {"anions_around": 4.0, "median_bond_angstrom": 1.623}}, "largest_force_left_ev_angstrom": 0.037, "structure_from_learned_potential": {"lattice_angstrom": [[11.942, 0.0, 0.0], [0.0, 11.942, 0.0], [0.0, 0.0, 11.942]], "sites_fractional": [["Si", 0.8834, 0.0066, 0.794], ["O", 0.1379, 0.3828, 0.9442], ["Si", 0.5162, 0.6994, 0.1485], ["Si", 0.3671, 0.5331, 0.4502], ["Hf", 0.1004, 0.4298, 0.7896], ["O", 0.2589, 0.4385, 0.7598], ["O", 0.6671, 0.4428, 0.0384], ["Si", 0.063, 0.0312, 0.9724], ["Si", 0.9782, 0.1484, 0.3739], ["O", 0.8818, 0.9423, 0.6723], ["Si", 0.5353, 0.8456, 0.9371], ["O", 0.4399, 0.5217, 0.5673], ["O", 0.4261, 0.1595, 0.0911], ["O", 0.6725, 0.9708, 0.645], ["O", 0.6278, 0.6136, 0.645], ["O", 0.83, 0.6516, 0.2519], ["O", 0.4568, 0.9197, 0.6642], ["Hf", 0.2404, 0.8179, 0.9498], ["O", 0.8637, 0.1394, 0.7656], ["O", 0.0468, 0.6429, 0.1874], ["O", 0.9543, 0.8312, 0.2664], ["Si", 0.0207, 0.6934, 0.8444], ["O", 0.0017, 0.3283, 0.1124], ["Hf", 0.7427, 0.7141, 0.7828], ["Hf", 0.7345, 0.0343, 0.0228], ["O", 0.3383, 0.1947, 0.8924], ["Si", 0.6566, 0.6985, 0.5394], ["O", 0.2289, 0.0396, 0.1805], ["O", 0.0932, 0.1704, 0.978], ["O", 0.2096, 0.2762, 0.1486], ["O", 0.5512, 0.7788, 0.5245], ["O", 0.0066, 0.6564, 0.9763], ["O", 0.1152, 0.4366, 0.2752], ["O", 0.9503, 0.3175, 0.8881], ["Hf", 0.3266, 0.2828, 0.4895], ["O", 0.5304, 0.0896, 0.5384], ["O", 0.5065, 0.5638, 0.1242], ["Si", 0.5928, 0.4616, 0.1495], ["Hf", 0.1106, 0.9317, 0.2199], ["O", 0.8306, 0.1641, 0.9782], ["O", 0.1283, 0.7784, 0.8355], ["O", 0.5673, 0.7624, 0.0389], ["Hf", 0.2592, 0.1462, 0.0628], ["Hf", 0.0893, 0.5115, 0.4175], ["O", 0.9975, 0.6457, 0.3951], ["Si", 0.7788, 0.9114, 0.59], ["O", 0.2225, 0.661, 0.0164], ["O", 0.5358, 0.096, 0.7663], ["Hf", 0.4981, 0.1415, 0.9197], ["O", 0.9847, 0.4182, 0.5055], ["O", 0.7558, 0.7709, 0.6088], ["O", 0.7922, 0.9592, 0.8829], ["O", 0.4503, 0.9191, 0.3448], ["Si", 0.0436, 0.3046, 0.5514], ["Si", 0.0977, 0.3208, 0.2111], ["O", 0.6152, 0.801, 0.8362], ["O", 0.5213, 0.3054, 0.8869], ["O", 0.0535, 0.3101, 0.6849], ["O", 0.0048, 0.999, 0.8553], ["O", 0.4126, 0.6289, 0.3711], ["Si", 0.9566, 0.6947, 0.2766], ["O", 0.0403, 0.5804, 0.7714], ["O", 0.4998, 0.4857, 0.7756], ["O", 0.1961, 0.9921, 0.9636], ["Si", 0.5412, 0.2087, 0.1524], ["Hf", 0.4804, 0.0688, 0.383], ["O", 0.4013, 0.8458, 0.9152], ["O", 0.0196, 0.0189, 0.3449], ["O", 0.7032, 0.6375, 0.4312], ["O", 0.5721, 0.9773, 0.9688], ["O", 0.3347, 0.8002, 0.5175], ["Si", 0.1002, 0.6842, 0.071], ["O", 0.6165, 0.7126, 0.2427], ["Hf", 0.3519, 0.7864, 0.3449], ["Hf", 0.3802, 0.3342, 0.7881], ["O", 0.7616, 0.9695, 0.1689], ["Hf", 0.8495, 0.966, 0.3073], ["O", 0.382, 0.4068, 0.4012], ["Si", 0.7048, 0.6246, 0.2943], ["O", 0.1986, 0.8265, 0.3078], ["O", 0.1688, 0.3182, 0.4977], ["O", 0.9004, 0.7467, 0.8104], ["Si", 0.0426, 0.2995, 0.988], ["O", 0.3884, 0.2709, 0.6422], ["O", 0.4013, 0.7564, 0.1825], ["Si", 0.4933, 0.5787, 0.6757], ["O", 0.532, 0.3418, 0.1725], ["O", 0.7445, 0.3142, 0.8241], ["O", 0.0531, 0.2299, 0.2993], ["O", 0.6697, 0.4987, 0.2566], ["O", 0.7908, 0.9216, 0.4572], ["O", 0.1223, 0.821, 0.0831], ["O", 0.624, 0.1713, 0.0481], ["Hf", 0.6444, 0.43, 0.8788], ["O", 0.9905, 0.1884, 0.5036], ["O", 0.4341, 0.6993, 0.6958], ["Si", 0.4358, 0.8013, 0.6017], ["O", 0.0037, 0.0038, 0.0887], ["O", 0.3431, 0.153, 0.3954], ["O", 0.2352, 0.5527, 0.4792], ["Si", 0.8434, 0.2327, 0.8623], ["O", 0.7276, 0.5678, 0.8416], ["O", 0.5691, 0.1445, 0.2654], ["Si", 0.5467, 0.022, 0.654], ["O", 0.8493, 0.1304, 0.338]]}, "structure_after_r2scan": {"lattice_angstrom": [[12.135, -0.134, 0.039], [-0.134, 11.858, -0.144], [0.039, -0.144, 11.893]], "sites_fractional": [["Si", 0.8832, 0.0063, 0.7948], ["O", 0.1426, 0.3819, 0.9447], ["Si", 0.514, 0.6986, 0.1485], ["Si", 0.3592, 0.5302, 0.4543], ["Hf", 0.1017, 0.4305, 0.7921], ["O", 0.2565, 0.4332, 0.754], ["O", 0.664, 0.4456, 0.0343], ["Si", 0.0624, 0.0293, 0.9757], ["Si", 0.9785, 0.1523, 0.3703], ["O", 0.8848, 0.944, 0.6696], ["Si", 0.5291, 0.8428, 0.936], ["O", 0.4392, 0.5234, 0.5657], ["O", 0.4257, 0.1568, 0.0893], ["O", 0.6796, 0.9719, 0.6425], ["O", 0.626, 0.6159, 0.6442], ["O", 0.825, 0.656, 0.2502], ["O", 0.4649, 0.9229, 0.6643], ["Hf", 0.2362, 0.8158, 0.948], ["O", 0.8652, 0.1397, 0.7705], ["O", 0.0384, 0.6394, 0.1833], ["O", 0.9563, 0.8321, 0.2619], ["Si", 0.0154, 0.6968, 0.8416], ["O", 0.0123, 0.3328, 0.1188], ["Hf", 0.7402, 0.7197, 0.7809], ["Hf", 0.7277, 0.032, 0.0193], ["O", 0.3405, 0.1936, 0.8912], ["Si", 0.655, 0.6995, 0.5385], ["O", 0.2314, 0.0403, 0.1803], ["O", 0.0946, 0.1695, 0.9827], ["O", 0.2155, 0.277, 0.1513], ["O", 0.5515, 0.7774, 0.5234], ["O", 0.9962, 0.6677, 0.975], ["O", 0.1281, 0.4431, 0.2803], ["O", 0.9525, 0.3161, 0.8988], ["Hf", 0.3282, 0.2728, 0.4982], ["O", 0.5429, 0.0896, 0.5362], ["O", 0.504, 0.5618, 0.1223], ["Si", 0.5894, 0.4618, 0.1459], ["Hf", 0.1149, 0.9327, 0.2248], ["O", 0.8262, 0.1622, 0.9822], ["O", 0.123, 0.7827, 0.8342], ["O", 0.5616, 0.7626, 0.0384], ["Hf", 0.2611, 0.1454, 0.0621], ["Hf", 0.0905, 0.5251, 0.4173], ["O", 0.9912, 0.6514, 0.3934], ["Si", 0.7839, 0.9137, 0.5851], ["O", 0.2094, 0.6555, 0.0069], ["O", 0.5482, 0.1003, 0.7649], ["Hf", 0.498, 0.1436, 0.9157], ["O", 0.0059, 0.4152, 0.5006], ["O", 0.7558, 0.7733, 0.6042], ["O", 0.789, 0.9546, 0.8786], ["O", 0.4554, 0.9149, 0.3464], ["Si", 0.0454, 0.2984, 0.5556], ["Si", 0.1075, 0.3245, 0.2157], ["O", 0.6089, 0.7974, 0.835], ["O", 0.5214, 0.3085, 0.8851], ["O", 0.0381, 0.3145, 0.6895], ["O", 0.0003, 0.9985, 0.8597], ["O", 0.4006, 0.6244, 0.3707], ["Si", 0.9517, 0.6955, 0.2738], ["O", 0.0408, 0.5796, 0.774], ["O", 0.4985, 0.4887, 0.7752], ["O", 0.1929, 0.9905, 0.9628], ["Si", 0.5397, 0.2073, 0.1496], ["Hf", 0.4886, 0.0667, 0.3826], ["O", 0.3969, 0.8409, 0.9159], ["O", 0.0202, 0.0225, 0.3439], ["O", 0.6996, 0.6375, 0.4288], ["O", 0.5671, 0.9761, 0.9658], ["O", 0.3379, 0.8009, 0.5207], ["Si", 0.0929, 0.684, 0.068], ["O", 0.6141, 0.7137, 0.2418], ["Hf", 0.3502, 0.7852, 0.3471], ["Hf", 0.3796, 0.3378, 0.7914], ["O", 0.7604, 0.966, 0.1622], ["Hf", 0.8523, 0.9665, 0.2978], ["O", 0.3662, 0.4011, 0.4066], ["Si", 0.701, 0.6271, 0.2915], ["O", 0.2001, 0.8288, 0.3127], ["O", 0.1732, 0.2809, 0.522], ["O", 0.8992, 0.7466, 0.8018], ["Si", 0.0478, 0.2998, 0.9925], ["O", 0.3994, 0.2701, 0.6474], ["O", 0.4002, 0.7521, 0.1848], ["Si", 0.4928, 0.5805, 0.6757], ["O", 0.5293, 0.3413, 0.17], ["O", 0.7504, 0.3171, 0.8305], ["O", 0.0599, 0.236, 0.305], ["O", 0.6658, 0.4997, 0.2529], ["O", 0.7966, 0.9251, 0.4516], ["O", 0.1273, 0.8193, 0.0879], ["O", 0.6212, 0.1722, 0.0437], ["Hf", 0.6456, 0.4313, 0.8745], ["O", 0.9768, 0.1906, 0.5022], ["O", 0.4352, 0.7014, 0.6966], ["Si", 0.4393, 0.8023, 0.6024], ["O", 0.0077, 0.0007, 0.0941], ["O", 0.3522, 0.1437, 0.4006], ["O", 0.2313, 0.5535, 0.4912], ["Si", 0.8444, 0.2339, 0.8693], ["O", 0.7244, 0.5737, 0.8384], ["O", 0.5702, 0.144, 0.2608], ["Si", 0.5572, 0.0239, 0.6518], ["O", 0.8549, 0.1327, 0.3231]]}, "run_times": ["r²SCAN and HSE06 on the channel's crystal in our DFT code (4 atoms): 11 s on 16 vCPUs (Intel Xeon).", "melt, quench and vibrations of the glass with PET-MAD, 6 runs (105 atoms): 2,410 to 2,754 s each on 4 vCPUs (AMD EPYC).", "r²SCAN relaxation of the glass in our DFT code, 6 runs (105 atoms): 123 to 707 s each on 16 vCPUs (AMD EPYC, Intel Xeon).", "levels of the glass in our DFT code, once with HSE06 and twice with dielectric-dependent PBE0, 6 runs (105 atoms): 325 to 522 s each on 16 vCPUs (AMD EPYC).", "melt and quench of the insulator on the channel with PET-MAD, 10 runs (291 atoms): 1,073 to 6,388 s each on 16 vCPUs (AMD EPYC, Intel Xeon).", "r²SCAN relaxation of the stack in our DFT code, 10 runs (381 atoms): 471 to 1,426 s each on 16 vCPUs (AMD EPYC, Intel Xeon)."]}